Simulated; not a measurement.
{"formula": "Be(H2PO2)2", "space_group": "P4_12_12", "property": "surface energy and band edges", "of": {"face": "(0 0 1)", "termination": "H, with P at 1.35 Å beneath it as cut"}, "method": {"name": "r²SCAN+rVV10 on a slab, with HSE06 for the band edges that are marked so", "program": "dft", "known_error": "In our tests on ten faces, ionisation energies were on average 0.4 eV off in HSE06 and 0.8 in r²SCAN, and up to 1.1 and 1.7 too low (MgO), and seven faces' affinities 0.3 and 0.4 eV off on average, and up to 0.9 and 1.2; the surface energy is untested."}, "notes": ["Layers, chains or molecules can stay where the learned potential left them, with forces under the limit, so the outer atoms' moves are unsure.", "The cut isn't flat, but goes round some atoms.", "The cut breaks no bond between nearest neighbours.", "The slab is bare and stoichiometric. A learned potential (PET-OMat) chose its cut and starting positions, from which r²SCAN+rVV10 relaxed it, with its middle held. A reconstruction may have been missed.", "The remaining notes are on the crystal's structure and ground state.", "The gap in r²SCAN+rVV10 is typically 20 to 30% too narrow, by our tests."], "caution": "Some of these results are doubtful; see the notes after them.", "structure": {"cell": {"a": 4.998, "c": 19.024}, "sites": [["Be", "4a", 0.01, 0.01, 0], ["H", "8b", 0.0075, 0.1623, 0.1851], ["H", "8b", 0.018, 0.4378, 0.3543], ["P", "8b", 0.0036, 0.4411, 0.1752], ["O", "8b", 0.0565, 0.2197, 0.9362], ["O", "8b", 0.0617, 0.7113, 0.9715]], "relaxed_in": "r²SCAN+rVV10", "starting_structure": "a measured one from the Crystallography Open Database", "slab": {"atoms": 88, "thickness_A": 38.0, "surface_cell": {"a": 5.0, "b": 5.0, "gamma": 90.0}}}, "values": {"surface_energy_J_per_m2": 0.17, "cleavage_energy_meV_per_A2": 21.4, "ionisation_energy_eV": 6.55, "electron_affinity_eV": 0.12, "ionisation_energy_hse06_eV": 7.21, "electron_affinity_hse06_eV": -0.31, "tensile_surface_stress_averaged_over_directions_N_per_m": 0.2, "outer_atoms_move_out_from_slab_middle_A": {"H": -0.02}}, "ground_state": {"method": "r²SCAN+rVV10", "program": "dft", "energy_above_hull_meV_per_atom": 32, "magnetic_order": "none"}, "notes_on_the_results": {"notes": ["The gap is wider than any in our tests, so the band edges may be off by more than in those.", "Another cut of this face gives 0.2 J/m².", "The remaining notes are on the crystal's structure and ground state.", "Its volume ends 6% smaller than in the measured structure from which it began. The calculation leaves out thermal and zero-point expansion."]}, "run_times": {"this_property": ["The learned potential PET-OMat, first guess at the structure, which DFT may not use (44 atoms): 17 s on 4 vCPUs (AMD EPYC).", "The learned potential PET-OMat, screening and relaxations of candidate slabs, 4 runs: from 16 s (at most 128 atoms) to 37 min (at most 200 atoms, 9 faces) on 16 vCPUs (AMD EPYC), summing to 53 min.", "r²SCAN+rVV10 relaxation in a fixed cell, 6 runs (cell with vacuum): from 19 s (44 atoms, 16 k-points, 7 steps) to 2.4 min (264 atoms, 4 k-points, 8 steps) on 16 vCPUs (AMD EPYC), summing to 6.5 min.", "r²SCAN+rVV10 single point, 10 runs: from 7 s (44 atoms, 9 k-points, cell with vacuum) to 98 s (264 atoms, 5 k-points, cell with vacuum) on 16 vCPUs (AMD EPYC), summing to 4.9 min.", "r²SCAN+rVV10 single point (44 atoms, 35 k-points): 32 s on 4 vCPUs (AMD EPYC).", "r²SCAN+rVV10 single point with band energies, 3 runs (cell with vacuum): from 58 s (88 atoms, 25 k-points, bands at 28 k-points) to 4.9 min (264 atoms, 5 k-points, bands at 13 k-points) on 16 vCPUs (AMD EPYC), summing to 7.0 min.", "r²SCAN+rVV10 single point with band energies, 2 runs (44 atoms, bands at 1 k-point): 13 s (16 k-points) and 15 s (18 k-points) on 4 vCPUs (AMD EPYC).", "HSE06 single point (44 atoms, 16 k-points): 24 s on 16 vCPUs (AMD EPYC).", "HSE06 single point, 3 runs (cell with vacuum): from 27 s (44 atoms, 9 k-points) to 4.3 min (176 atoms, 3 k-points) on 16 vCPUs (AMD EPYC), summing to 5.2 min.", "Together these used 21 vCPU-hours.", "These runs were for 3 cuts of its faces together."]}}